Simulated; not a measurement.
{"property": "core-level binding energies and their shifts (XPS)", "surface": "hydroxylated monoclinic HfO₂(-111), with 2.3 terminal OH and 2.3 bridging OH per nm²", "species": "WF6 (tungsten hexafluoride), adsorbed whole. Its W is bonded to 2 O of the surface; 3 of its F are each bonded to 1 Hf of the surface. It accepts 1 hydrogen bond.", "structure_from": "r²SCAN+rVV10 in our DFT code relaxed it, after a search with a learned potential. It's the lowest structure found in which the adsorbate stays whole, and its reactions, which may lead lower, weren't searched for. In that functional it lies at -2.74 eV from the clean slab and the free adsorbate.", "series": ["Core levels after adsorption of compounds of W on hydroxylated monoclinic HfO₂(-111), with 2.3 terminal OH and 2.3 bridging OH per nm², changing the ligands", "Core levels after adsorption of the compounds MF6 on hydroxylated monoclinic HfO₂(-111), with 2.3 terminal OH and 2.3 bridging OH per nm², changing the central atom M", "Core levels after adsorption of WF6 on hydroxylated crystalline oxides, changing the oxide", "Core levels after adsorption of WF6 on hydroxylated HfO₂, changing its form and face", "Core levels after adsorption of WF6 on the metals, nitrides and oxides that meet in selective deposition, changing the surface", "Core levels after adsorption of WF6 on monoclinic HfO₂(-111), changing how the surface is ended"], "slab": "The slab was cut from the bulk crystal, with 3 trilayers, of which the lowest is held. Water was split on it, at places that were sought with the learned potential PET-MAD and ranked in r²SCAN+rVV10. Its back has the same ending, which is held too. Here its cell has 12 H, 78 O, 36 Hf, W and 6 F in all, on 1.31 nm², which makes 0.76 of the added species per nm². A terminal OH can lean over to bridge two Hf at almost no change of energy, so an adsorbate can move it. On the like face of ZrO₂ every OH is bridging.", "definition": "A binding energy is the energy that takes one electron out of that atom's core shell, with the other electrons relaxed and the nuclei held, as in the main line of an X-ray photoelectron spectrum (XPS). It counts from the clean face's vacuum level, with the substrate's own lines held where they are on the clean face, as spectra are aligned in practice. A measured spectrum counts from the sample's Fermi level, and so lies several eV lower, so it's the distances between the lines here, the substrate's included, that compare with one. A shift is this line less the other, so that a positive one is a higher binding energy. Its initial-state part is the change in the depth of the shell's Kohn–Sham level without a hole, and its final-state part is the rest, which is negative where the hole is better screened. Satellites, multiplets and vibrations are left out.", "method": "Plane-wave PAW DFT in VASP 6.6.1, in r²SCAN, HSE06 and PBEsol, all on that one structure, with a cutoff of 450 eV, real-space projectors, Gaussian smearing of 0.05 eV, the Γ point, and the Coulomb kernel cut off across the vacuum. The PAW files are H, O, Hf_sv_GW, W_sv_GW and F. Each energy is the difference of two self-consistent total energies, with and without the hole (ΔSCF). The hole is spherical and has no spin, and the rest of the core is frozen. The runs have no spin. The electron leaves the slab. Our own classical correction turns the thin slab, with a hole in every cell, into a thick solid with one hole. It treats the hole as a charge in a layered dielectric (after Komsa and Pasquarello, Phys. Rev. Lett. 110, 095505, 2013), whose permittivity is the slab's own answer to a field in r²SCAN. With a hole the bands' fillings are held, with few or no empty bands, so VASP's warnings of too few bands and of their order are expected. The energy is minimised until a step gains under 3 meV, or for at most 16 steps (twice, if those still gain over 30), in PBEsol from the ground state's orbitals, and then in each other functional from the last one's. That aims at the state which grows out of the ground state, though where the hole pulls an empty level down, electrons can drift into it. Charges are Bader's, from critic2, and count the hole's own. They're only a rough guide to a shift, since a hole makes its atom's basin swell, and the border between two atoms of one element moves easily. So a species' gain of Bader electrons overstates what the hole draws from the slab, most of all where its atom is bonded to the surface. A bond here is a distance within about 0.4 Å of the sum of two covalent radii.", "scale": "The calculation gives only differences, so each functional is made to match one measured line of each element, which no shift depends on: W 4f7/2 at 31.4 eV from the Fermi level in tungsten (as given by the X-Ray Data Booklet), with HSE06 made to match r²SCAN on a smaller cell of it; F 1s at 694.31 eV in HF gas (as given by Beach, 1985); Hf 4f7/2 at 14.2 eV from the Fermi level in hafnium (as given by the X-Ray Data Booklet), with HSE06 made to match r²SCAN on HfCl4 gas instead; O 1s at 539.9 eV in H2O gas (as given by Ozaki et al., 2016). ", "known_errors": "Our lab check was on OH, water and small molecules on oxides, half of them on TiO₂. r²SCAN missed 14 measured shifts between two lines of one element in one sample by 0.30 eV on average, or 11% of their mean size (HSE06 by 0.31 eV and PBEsol by 0.29 eV), and by 1.1 at most, and had the right sign in 14 of the 14 of 0.2 eV or more. It missed 4 distances between lines of unlike elements by 0.34 eV on average, or 0.16% (HSE06 by 0.26 eV and PBEsol by 0.53 eV), and by 0.5 at most. That met our own marks. It had no case like this one, with such a species on this sort of substrate, so these values' errors may be larger. A transition metal's own line in a compound is less sure: r²SCAN missed 6 measured shifts of Ti, Cr, Fe and Co between gases by 0.45 eV on average, or 18% (HSE06 by 0.30 eV). The scale of W and Hf is set in a metallic crystal, and carries over to other materials less well. On such scales r²SCAN's binding energies of gases were off from measurements by -0.1 to +0.1 eV for Sn, -1.2 to -0.3 eV for Ti, -1.1 to -0.3 eV for Cr, +0.3 to +0.4 eV for Fe and +0.2 to +0.9 eV for Co (at most 0.3%), and no other element was tested. A distance between such a line and another element's has that error too, and shifts between like compounds should be surer. On the molecules by which we chose the PAW files, r²SCAN's shifts differed on average from those of all-electron PySCF, whose whole core relaxes, by 0.07 eV for W (1%; 4 molecules; 0.03 eV in the final-state part alone), 0.03 eV for F (3%; 8 molecules; 0.01 eV in the final-state part alone), 0.04 eV for Hf (2%; 3 molecules; 0.25 eV in the final-state part alone) and 0.03 eV for O (2%; 8 molecules; 0.05 eV in the final-state part alone). In tests on a few insulators and semiconductors, a line moved by 0.03 eV on average and 0.16 at most with the holes twice as far apart, at the same coverage (21 holes, in PBEsol); by 0.03 eV on average and 0.10 at most with a thicker slab (9 holes, in PBEsol); by 0.01 eV on average and 0.08 at most with a finer k-mesh (15 holes, in PBEsol); by 0.03 eV on average and 0.13 at most with a cutoff of 600 eV and exact projectors (9 holes, in r²SCAN). Between our thin slabs of one compound, the distance of the substrate's own lines from each other varies by up to about 0.4 eV (0.7 in SrTiO₃). No shift of a surface species from a free molecule was checked against measurements, and such a one also has the error of the face's vacuum level. The lines are for this coverage, and include the field of the species in the other cells. In three PBEsol tests outside metals, a quarter of the coverage moved a line by 0.14 to 0.37 eV, or 14 to 27% of the species' change to the vacuum level. A line also depends on its structure: bonds 0.02 Å shorter moved one molecule's Hf 4f by 0.22 eV.", "substrate": {"about": "Its own lines are of a hole on one atom near the clean slab's middle, which is only 5 Å under its outermost atoms, moved by their initial-state shifts to the mean of that element's atoms there.", "binding_energy_eV": {"Hf 4f7/2": {"r²SCAN": 21.33, "HSE06": 21.31, "PBEsol": 20.97}, "O 1s": {"r²SCAN": 535.2, "HSE06": 535.2, "PBEsol": 535.35}}, "standard_deviation_of_those_atoms'_levels_in_r²SCAN_eV": {"Hf": 0.05, "O": 0.21}, "electronic_permittivity_in_the_slab's_middle_in_r²SCAN": 4.4, "change_of_the_vacuum_level_from_the_clean_face's_in_r²SCAN_eV": 0.56}, "lines": [{"line": "W 4f7/2", "atom": "W1", "which_is": "W in WF6, bonded to 6 F, and to 2 O of the surface", "atoms_like_it_with_itself": 1, "bond_lengths_ang": {"F": [1.84, 1.86, 1.86, 2.11, 2.11, 2.15], "surface O": [1.95, 1.97]}, "height_over_the_clean_face's_outermost_heavy_atom_ang": 0.8, "doubt": "Its energy was slow to settle, probably as electrons drifted into a level that the hole pulls down. So every functional's value may include some or all of that transfer, and a measured line may be split, or lie higher. The functionals differ by over 1 eV, which is far more than usual.", "binding_energy_eV": {"r²SCAN": 42.4, "HSE06": 42.96, "PBEsol": 41.81}, "shifts": [{"from": "free WF6's W bonded to 6 F", "eV": {"r²SCAN": -3.47, "HSE06": -3.49, "PBEsol": -3.37}, "initial-state_part_in_r²SCAN_eV": -1.31, "final-state_part_in_r²SCAN_eV": -2.16}], "in_r²SCAN": {"bader_charge_without_and_with_the_hole_e": [3.31, 3.12], "species'_gain_of_bader_electrons_with_the_hole": 0.62, "correction_for_the_hole's_images_already_included_eV": 2.53}}, {"line": "F 1s", "atom": "F2", "which_is": "F in WF6, bonded to W, and to Hf of the surface", "atoms_like_it_with_itself": 3, "bond_lengths_ang": {"W": [2.15], "surface Hf": [2.14]}, "height_over_the_clean_face's_outermost_heavy_atom_ang": -0.2, "binding_energy_eV": {"r²SCAN": 690.08, "HSE06": 690.06, "PBEsol": 690.03}, "shifts": [{"from": "free WF6's F bonded to W", "eV": {"r²SCAN": -3.32, "HSE06": -3.39, "PBEsol": -3.31}, "initial-state_part_in_r²SCAN_eV": -1.84, "final-state_part_in_r²SCAN_eV": -1.48}], "in_r²SCAN": {"bader_charge_without_and_with_the_hole_e": [-0.71, -0.03], "species'_gain_of_bader_electrons_with_the_hole": 0.22, "range_of_the_like_atoms'_initial-state_shifts_from_this_one_eV": [-0.29, 0.0], "correction_for_the_hole's_images_already_included_eV": 2.47}}, {"line": "F 1s", "atom": "F3", "which_is": "F in WF6, bonded to W", "atoms_like_it_with_itself": 1, "bond_lengths_ang": {"W": [1.86]}, "height_over_the_clean_face's_outermost_heavy_atom_ang": 2.2, "binding_energy_eV": {"r²SCAN": 689.98, "HSE06": 690.02, "PBEsol": 689.97}, "shifts": [{"from": "free WF6's F bonded to W", "eV": {"r²SCAN": -3.42, "HSE06": -3.44, "PBEsol": -3.37}, "initial-state_part_in_r²SCAN_eV": -2.04, "final-state_part_in_r²SCAN_eV": -1.38}], "in_r²SCAN": {"bader_charge_without_and_with_the_hole_e": [-0.58, 0.06], "species'_gain_of_bader_electrons_with_the_hole": 0.32, "correction_for_the_hole's_images_already_included_eV": 2.74}}, {"line": "F 1s", "atom": "F4", "which_is": "F in WF6, bonded to W", "atoms_like_it_with_itself": 2, "bond_lengths_ang": {"W": [1.84]}, "height_over_the_clean_face's_outermost_heavy_atom_ang": 2.1, "binding_energy_eV": {"r²SCAN": 690.34, "HSE06": 690.39, "PBEsol": 690.32}, "shifts": [{"from": "free WF6's F bonded to W", "eV": {"r²SCAN": -3.05, "HSE06": -3.06, "PBEsol": -3.02}, "initial-state_part_in_r²SCAN_eV": -1.6, "final-state_part_in_r²SCAN_eV": -1.45}], "in_r²SCAN": {"bader_charge_without_and_with_the_hole_e": [-0.56, 0.06], "species'_gain_of_bader_electrons_with_the_hole": 0.35, "range_of_the_like_atoms'_initial-state_shifts_from_this_one_eV": [0.0, 0.16], "correction_for_the_hole's_images_already_included_eV": 2.74}}, {"line": "Hf 4f7/2", "atom": "Hf5", "which_is": "surface Hf bonded to 7 O, and to F of the species", "atoms_like_it_with_itself": 1, "bond_lengths_ang": {"O": "2.00 to 2.38", "species F": [2.14]}, "height_over_the_clean_face's_outermost_heavy_atom_ang": -1.9, "binding_energy_eV": {"r²SCAN": 21.75, "HSE06": 21.76, "PBEsol": 21.35}, "shifts": [{"from": "the substrate's own line", "eV": {"r²SCAN": 0.43, "HSE06": 0.45, "PBEsol": 0.38}, "initial-state_part_in_r²SCAN_eV": 0.31, "final-state_part_in_r²SCAN_eV": 0.12}], "in_r²SCAN": {"bader_charge_without_and_with_the_hole_e": [2.68, 2.84], "correction_for_the_hole's_images_already_included_eV": 2.3}}, {"line": "O 1s", "atom": "O6", "which_is": "surface O bonded to 3 Hf, and to W of the species", "atoms_like_it_with_itself": 1, "bond_lengths_ang": {"Hf": [2.26, 2.34, 2.38], "species W": [1.97]}, "height_over_the_clean_face's_outermost_heavy_atom_ang": -1.1, "binding_energy_eV": {"r²SCAN": 536.04, "HSE06": 536.12, "PBEsol": 536.11}, "shifts": [{"from": "the substrate's own line", "eV": {"r²SCAN": 0.84, "HSE06": 0.93, "PBEsol": 0.76}, "initial-state_part_in_r²SCAN_eV": 0.72, "final-state_part_in_r²SCAN_eV": 0.12}], "in_r²SCAN": {"bader_charge_without_and_with_the_hole_e": [-1.24, -0.78], "correction_for_the_hole's_images_already_included_eV": 2.45}}, {"line": "Hf 4f7/2", "atom": "Hf7", "which_is": "surface Hf bonded to 6 O, and to F of the species", "atoms_like_it_with_itself": 2, "bond_lengths_ang": {"O": [2.01, 2.08, 2.15, 2.15, 2.2, 2.26], "species F": [2.09]}, "height_over_the_clean_face's_outermost_heavy_atom_ang": -1.6, "binding_energy_eV": {"r²SCAN": 21.63, "HSE06": 21.64, "PBEsol": 21.25}, "shifts": [{"from": "the substrate's own line", "eV": {"r²SCAN": 0.3, "HSE06": 0.33, "PBEsol": 0.28}, "initial-state_part_in_r²SCAN_eV": 0.1, "final-state_part_in_r²SCAN_eV": 0.2}], "in_r²SCAN": {"bader_charge_without_and_with_the_hole_e": [2.69, 2.86], "correction_for_the_hole's_images_already_included_eV": 2.32}}, {"line": "O 1s", "atom": "O8", "which_is": "surface O bonded to H and Hf, and to W of the species", "atoms_like_it_with_itself": 1, "bond_lengths_ang": {"H": [0.98], "Hf": [2.29], "species W": [1.95]}, "hydrogen_bonds": ["donated to O, 1.82 Å from the H"], "height_over_the_clean_face's_outermost_heavy_atom_ang": 0.1, "binding_energy_eV": {"r²SCAN": 537.21, "HSE06": 537.28, "PBEsol": 537.18}, "shifts": [{"from": "the substrate's own line", "eV": {"r²SCAN": 2.01, "HSE06": 2.08, "PBEsol": 1.84}, "initial-state_part_in_r²SCAN_eV": 1.27, "final-state_part_in_r²SCAN_eV": 0.74}], "in_r²SCAN": {"bader_charge_without_and_with_the_hole_e": [-1.23, null], "correction_for_the_hole's_images_already_included_eV": 2.51}}], "agreement_of_the_functionals": {"shifts_whose_sign_they_agree_on": 8, "shifts_whose_sign_they_disagree_on": 0, "their_mean_span": "0.11 eV, or 5% of the shifts' mean size"}, "clean_face's_top_atoms'_binding_energies_in_r²SCAN_eV": ["O bonded to H and Hf, 0.0 Å deep: 535.96", "Hf bonded to 7 O, 1.9 Å deep: 21.28", "Hf bonded to 7 O, 2.2 Å deep: 21.59", "O bonded to H and 2 Hf, 0.6 Å deep: 536.22", "O bonded to 3 Hf, 1.3 Å deep: 534.75", "O bonded to 3 Hf, 1.2 Å deep: 535.15", "Hf bonded to 6 O, 1.9 Å deep: 21.52", "O bonded to 4 Hf, 2.8 Å deep: 535.51", "O bonded to 3 Hf, 2.0 Å deep: 534.75", "O bonded to 3 Hf, 1.7 Å deep: 535.11", "O bonded to 3 Hf, 3.2 Å deep: 535.19"], "structure": {"about": "In Å, with z along the outward normal. The atoms with lines are numbered, and the rest of the species and the slab's nearest atoms follow.", "cell_ang": [[11.87, 0.0, 0.0], [-4.945, 11.033, 0.0], [0.0, 0.0, 23.0]], "atoms": ["W1 0.00 0.00 0.00", "F2 -1.19 1.49 -1.00", "F3 -0.48 -1.19 1.35", "F4 -0.60 1.16 1.30", "Hf5 -1.70 0.38 -2.76", "O6 0.49 0.00 -1.91", "Hf7 1.39 2.02 -2.38", "O8 -1.65 -0.72 -0.75", "F 1.04 1.81 -0.32", "F 0.67 -1.92 -0.55", "F 1.71 -0.20 0.71", "H -2.02 -1.62 -0.65", "O -3.61 -0.19 -2.53", "O 2.67 3.55 -2.62", "O 2.33 0.98 -3.91", "Hf 0.88 -2.19 -2.63", "O -1.14 -1.58 -3.38", "O -2.81 2.19 -2.84", "O -0.37 1.90 -3.60", "O 0.28 3.83 -2.06", "H 3.11 0.77 -0.60", "O 3.19 1.11 -1.50", "O -2.03 0.32 -4.97", "O -0.40 -3.75 -2.05", "O -3.25 -2.74 -1.41", "O 2.88 -1.54 -2.57", "Hf -1.51 3.76 -3.07", "O 1.97 -3.93 -2.75", "H -3.47 -3.49 -0.84", "Hf -4.80 1.60 -2.75", "Hf 1.50 5.34 -2.79", "Hf 4.08 0.06 -3.07", "Hf -0.86 -1.50 -5.53", "Hf -0.74 1.87 -5.78", "O -2.56 4.72 -1.46"]}, "run_times": ["the ground state of a slab in VASP, in PBEsol and then r²SCAN and then HSE06, with its answer to a field (133 atoms): 3,834 s on 16 vCPUs (AMD EPYC).", "a core hole of a slab in VASP, in PBEsol and then r²SCAN and then HSE06, 8 runs (133 atoms): 1,772 to 5,665 s each on 16 vCPUs (AMD EPYC, Intel Xeon)."]}